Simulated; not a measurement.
{"formula": "CuScZrSe4", "space_group": "Imma", "property": "Seebeck coefficient against doping and temperature", "of": {"carriers": "electrons"}, "method": {"name": "Boltzmann equation at a constant relaxation time, on HSE06's bands with spin–orbit coupling, as our own script fitted them to its levels and r²SCAN's", "program": "The DFT code and BoltzTraP2 26.3.1", "known_error": "In our tests on five undoped semimetals at 300 K, it had the wrong sign in two, and missed the measured coefficients by 8 to 79 μV/K, while it gave another, Fe₂VAl, a false gap of about 1 eV. In later tests with the DFT code on ScAs and WSi₂, whose bands overlap by over 1 eV, it had the right signs, and missed their small coefficients by up to 7 μV/K. In our tests on 16 doped crystals with gaps under 1 eV in r²SCAN, it missed 66 measured coefficients by 20 μV/K in the median, and nine in ten by under 70."}, "notes": ["BoltzTraP2 interpolated the bands from 112 k-points that symmetry leaves distinct, and misses further points near the edges by about 1 meV.", "The undoped values hang on the gap, and the coefficient above all on the assumption that electrons and holes have the same relaxation time. At 300 K they hold only for a perfect crystal, since a real one's defects can outnumber so few carriers.", "Each mass is that of one parabolic band with as many electrons and the same conductivity or Seebeck coefficient. Those are of the electrons alone, and count the undoped crystal's own among them.", "The values without an axis are for grains of all orientations side by side.", "While one sign of carrier conducts, the coefficient depends on how the relaxation time changes with energy, and not on its length. The second set of values has scattering in proportion to the density of states, which in doped crystals missed measurements by more, nearly always falling short, and sometimes had the wrong sign.", "Doping only moves the Fermi level in the static crystal's bands, which is crude at 10²¹ per cm³. Phonon drag and polarons are left out, and whether the crystal can be so doped or so heated isn't calculated.", "The remaining notes are on the crystal's structure and ground state.", "r²SCAN puts Cu's and Ag's filled d levels too high, so such a compound's gap is typically 0.6 to 1.1 eV too narrow, and can close."], "caution": "Some of these results are doubtful; see the notes after them.", "values": {"net_doping_per_cm3": [1e+18, 1e+19, 1e+20, 1e+21], "seebeck_coefficient_microvolt_per_K": {"300 K": [-304, -130, -47, null], "600 K": [-204, -221, -99, null], "900 K": [-48, -194, -153, null]}, "seebeck_coefficient_with_scattering_by_density_of_states_microvolt_per_K": {"300 K": [-250, -72, -12, null], "600 K": [-253, -147, -28, null], "900 K": [-158, -165, -53, null]}, "seebeck_coefficient_by_axis_microvolt_per_K": {"a": {"300 K": [-302, -135, -55, null], "600 K": [-186, -234, -116, null], "900 K": [-50, -211, -178, null]}, "b": {"300 K": [-309, -132, -46, null], "600 K": [-242, -221, -96, null], "900 K": [-94, -210, -144, null]}, "c": {"300 K": [-298, -123, -39, null], "600 K": [-169, -207, -80, null], "900 K": [16, -151, -129, null]}}, "conductivity_over_relaxation_time_1e18_per_ohm_m_s": {"300 K": [0.11, 0.99, 6.6, null], "600 K": [0.16, 0.84, 6.3, null], "900 K": [0.66, 0.96, 5.8, null]}, "conductivity_over_relaxation_time_by_axis_1e18_per_ohm_m_s": {"a": {"300 K": [0.095, 0.83, 6.6, null], "600 K": [0.15, 0.76, 6.5, null], "900 K": [0.65, 0.95, 6.3, null]}, "b": {"300 K": [0.14, 1.3, 8.3, null], "600 K": [0.2, 1.1, 7.8, null], "900 K": [0.76, 1.2, 7.2, null]}, "c": {"300 K": [0.1, 0.85, 4.9, null], "600 K": [0.14, 0.69, 4.4, null], "900 K": [0.56, 0.76, 3.9, null]}}, "undoped_seebeck_coefficient_microvolt_per_K": {"300 K": -122, "600 K": -46, "900 K": -20}, "undoped_seebeck_coefficient_with_scattering_by_density_of_states_microvolt_per_K": {"300 K": -386, "600 K": -221, "900 K": -150}, "undoped_seebeck_coefficient_by_axis_microvolt_per_K": {"a": {"300 K": -18, "600 K": -12, "900 K": -20}, "b": {"300 K": -235, "600 K": -111, "900 K": -68}, "c": {"300 K": -97, "600 K": -1, "900 K": 45}}, "undoped_conductivity_over_relaxation_time_1e18_per_ohm_m_s": {"300 K": 0.0024, "600 K": 0.13, "900 K": 0.64}, "undoped_conductivity_over_relaxation_time_by_axis_1e18_per_ohm_m_s": {"a": {"300 K": 0.0023, "600 K": 0.12, "900 K": 0.64}, "b": {"300 K": 0.0026, "600 K": 0.15, "900 K": 0.73}, "c": {"300 K": 0.0022, "600 K": 0.12, "900 K": 0.56}}, "undoped_carriers_of_each_sign_per_cm3": {"300 K": 1.3e+16, "600 K": 8.9e+17, "900 K": 5.2e+18}, "fermi_level_above_the_conduction_band_bottom_eV": {"300 K": [-0.03, 0.05, 0.23, null], "600 K": [-0.1, 0.01, 0.21, null], "900 K": [-0.1, -0.04, 0.18, null]}, "conductivity_mass_in_electron_masses": {"300 K": [0.25, 0.29, 0.43, null], "600 K": [0.32, 0.34, 0.45, null], "900 K": [0.39, 0.4, 0.49, null]}, "seebeck_mass_in_electron_masses": {"300 K": [0.23, 0.23, 0.34, null], "600 K": [0.27, 0.28, 0.38, null], "900 K": [0.34, 0.35, 0.46, null]}, "highest_power_factor_over_relaxation_time_1e10_W_per_m_K2_s": {"300 K": 4.1, "600 K": 15, "900 K": 30}, "doping_at_that_power_factor_per_cm3": {"300 K": 6e+20, "600 K": 7e+20, "900 K": 8e+20}, "seebeck_coefficient_at_that_power_factor_microvolt_per_K": {"300 K": -38, "600 K": -71, "900 K": -98}, "with_a_coefficient_of_at_least_100_microvolt_per_K": {"highest_power_factor_over_relaxation_time_1e10_W_per_m_K2_s": {"300 K": 1.7, "600 K": 6.1, "900 K": 30}, "doping_at_that_power_factor_per_cm3": {"300 K": 9e+18, "600 K": 1e+20, "900 K": 7e+20}, "seebeck_coefficient_at_that_power_factor_microvolt_per_K": {"300 K": -140, "600 K": -100, "900 K": -100}}, "gap_of_these_bands_eV": 0.31}, "structure": {"cell": {"a": 7.717, "b": 7.732, "c": 10.929}, "sites": [["Cu", "4e", 0, 0.25, 0.6205], ["Sc", "4a", 0, 0, 0], ["Zr", "4c", 0.25, 0.25, 0.25], ["Se", "8h", 0, 0.0046, 0.2488], ["Se", "8i", 0.2437, 0.25, 0.0044]], "relaxed_in": "r²SCAN", "starting_structure": "a calculated one from the Alexandria database"}, "ground_state": {"method": "r²SCAN", "program": "dft", "energy_above_hull_meV_per_atom": 0, "magnetic_order": "none"}, "notes_on_the_results": {"notes": ["The bands are r²SCAN's, corrected by a fit to HSE06's own levels at 48 k-points. Near the edges the fit misses a point that is left out of it by about 8 meV, on average.", "The bands have a gap of 0.31 eV, against an overlap of 0.04 eV in r²SCAN with spin–orbit coupling.", "Within 0.3 eV of their bottom, the conduction bands have minima at Γ (one valley).", "If the real crystal has a gap, even HSE06 may leave it too narrow or closed, since the structure was relaxed without one, which can move the bonds that set it.", "The undoped crystal's own electrons and holes change the coefficient by 10 μV/K or more up to 10¹⁸ per cm³ at 600 K and up to 10¹⁹ at 900 K, and the second set's often at heavier doping and lower temperature too. Those values hang on the gap, and on giving electrons and holes the same relaxation time.", "A null Seebeck coefficient at one doping is where the Fermi level would lie over 0.5 eV beyond the gap, which wasn't calculated.", "The highest power factor is sought among the dopings of 10¹⁷ to 10²¹ per cm³ that give the coefficient the carriers' own sign, and leave the Fermi level within 0.5 eV of the gap. At 300, 600 and 900 K it is still rising at one of those limits. At 300, 600 and 900 K its coefficient is under 100 μV/K in size, so the carriers' own conduction of heat would leave a poor thermoelectric."]}, "run_times": {"this_property": ["r²SCAN+SOC single point with band energies, 7 runs (14 atoms, 192 k-points): from 42 s (bands at 6 k-points) to 99 s (bands at 39 k-points) on 16 vCPUs (Intel Xeon), summing to 7.5 min.", "Gaussian-process model of a hybrid's correction to the bands, 4 runs: 1 to 2 s each on 4 vCPUs (AMD EPYC), summing to 5 s.", "HSE06+SOC single point with band energies, 7 runs (14 atoms, 16 k-points, bands at 6 k-points, light settings): 95 s to 2.9 min each on 32 vCPUs (Intel Xeon), summing to 16 min.", "BoltzTraP2, band interpolation and Boltzmann transport (14 atoms, 6 bands, 112 irreducible k-points): 5 s on 4 vCPUs (AMD EPYC).", "BoltzTraP2, band interpolation and search for valleys (14 atoms, 6 bands, 112 irreducible k-points): 5 s on 4 vCPUs (AMD EPYC).", "Together these used 11 vCPU-hours."]}}